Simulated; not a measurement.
{"formula": "Cu2MnO5", "space_group": "P-1", "property": "effective masses", "method": {"name": "r²SCAN+U without spin–orbit coupling or phonons, as the bare bands' conductivity masses, averaged over each edge's carriers at 300 K", "program": "The DFT code and BoltzTraP2 26.3.1"}, "notes": ["A carrier's mass is the harmonic mean over directions.", "The distance to the next band is the least at one k-point, among the states within 0.1 eV of the edge.", "The moments are held in their order, which a real crystal may have lost at 300 K. Another order, even of nearly the same energy, can halve or double a heavy mass.", "These masses can depend strongly on the U, and with the same U two codes differed by a quarter in one of our tests. Real carriers in such a crystal may hop as small polarons, which are left out.", "The remaining notes are on the crystal's structure and ground state.", "r²SCAN binds monovalent Cu in oxides too weakly against divalent Cu and the metal, by about 0.1 eV for each Cu atom in our test against measurement. So it makes Cu₂O unstable against CuO and Cu, though the real one is stable.", "r²SCAN+U can choose the wrong magnetic order, or give one to a crystal that really has none."], "caution": "Some of these results are doubtful; see the notes after them.", "values": {"electron_mass_mₑ": 5.2, "electron_masses_by_direction_mₑ": {"at 4° from a": 2.2, "at 22° from b": 9.9, "at 8° from the normal to the ab plane": 33}, "electron_density_of_states_mass_mₑ": 6.5, "effective_density_of_conduction_states_at_300_K_per_cm3": 4.2e+20, "distance_to_the_next_conduction_band_of_its_spin_eV": 0.03, "hole_mass_mₑ": 5.7, "hole_masses_by_direction_mₑ": {"at 20° from a": 2.8, "at 13° from [110]": 6.7, "at 3° from the normal to the ab plane": 47}, "hole_density_of_states_mass_mₑ": 4.5, "effective_density_of_valence_states_at_300_K_per_cm3": 2.4e+20, "distance_to_the_next_valence_band_of_its_spin_eV": 0.07}, "structure": {"cell": {"a": 5.464, "b": 5.787, "c": 7.298, "alpha": 106.73, "beta": 98.7, "gamma": 111.32}, "sites": [["Cu", "1a", 0, 0, 0], ["Cu", "1e", 0.5, 0.5, 0], ["Cu", "2i", 0.054, 0.6689, 0.2152], ["Mn", "2i", 0.3801, 0.8069, 0.7009], ["O", "2i", 0.159, 0.3813, 0.0438], ["O", "2i", 0.2522, 0.6929, 0.4582], ["O", "2i", 0.2618, 0.0072, 0.8295], ["O", "2i", 0.2705, 0.0238, 0.2282], ["O", "2i", 0.3156, 0.5371, 0.7785]], "relaxed_in": "r²SCAN+U (U = 1.7 eV on Mn)", "starting_structure": "a calculated one from the Open Quantum Materials Database"}, "ground_state": {"method": "r²SCAN+U", "program": "dft", "energy_above_hull_meV_per_atom": 171, "magnetic_order": "antiferromagnetic"}, "notes_on_the_results": {"notes": ["The gap of these bands, 0.33 eV, is well under HSE06's, 1.32, but HSE06 can overstate the gaps of such compounds, so either may be the nearer.", "The real crystal may be a metal, without these band edges.", "The magnetic cell is twice as large as the crystal's primitive cell. That folds the bands, so the next band can be the same one, brought from another wavevector.", "The remaining notes are on the crystal's structure and ground state.", "The crystal's relaxation began in space group C2/m with 16 atoms in the primitive cell, and didn't keep that symmetry.", "The crystal has moments on Cu, which has no U, and in our tests on such compounds the gap in r²SCAN+U was typically a third of HSE06's."], "on_the_method": {"known_error": "We have no test on magnets or on bands as narrow as its electrons' and holes', whose masses depend strongly on the functional and the U, and whose real carriers often hop as small polarons."}}, "run_times": {"this_property": ["r²SCAN+U single point with band energies, 8 runs (32 atoms, 112 k-points, spin-polarised): from 67 s (bands at 82 k-points) to 2.0 min (bands at 197 k-points) on 16 vCPUs (AMD EPYC), summing to 13 min.", "BoltzTraP2, band interpolation and Boltzmann transport (32 atoms, 18 bands, 544 irreducible k-points): 10 s on 4 vCPUs (AMD EPYC).", "Together these used 3.6 vCPU-hours."]}}